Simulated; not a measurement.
{"formula": "Sc2O2(SeO3)", "space_group": "P2_1/c", "property": "spin–orbit splittings at the band edges", "method": {"name": "r²SCAN with spin–orbit coupling", "program": "dft", "known_error": "In our tests on 11 semiconductors with no atom heavier than tellurium, r²SCAN's split-off energies were typically 5% under the measured ones (in Carrier and Wei, arXiv:cond-mat/0403409), while its gaps are usually too narrow, and its spin splittings have had only one test against measurement (Sakano et al., arXiv:1205.3005)."}, "notes": ["The bands, and so the gap, were made self-consistent with spin–orbit coupling, with no atom moved.", "The crystal has an inversion, which with time reversal keeps every level twofold, so no band's spins are split.", "Coordinates of k are in the reciprocal axes of the conventional cell.", "The remaining notes are on the crystal's structure and ground state.", "The gap in r²SCAN is typically 20 to 30% too narrow, by our tests."], "structure": {"cell": {"a": 7.9, "b": 5.277, "c": 11.22, "beta": 113.14}, "sites": [["Sc", "4e", 0.0191, 0.0453, 0.1503], ["Sc", "4e", 0.1984, 0.0199, 0.4989], ["Se", "4e", 0.4047, 0.109, 0.8346], ["O", "4e", 0.0365, 0.7498, 0.5323], ["O", "4e", 0.1118, 0.6386, 0.8209], ["O", "4e", 0.2584, 0.1394, 0.9145], ["O", "4e", 0.2672, 0.2341, 0.6867], ["O", "4e", 0.4531, 0.6473, 0.1008]], "relaxed_in": "r²SCAN", "starting_structure": "a calculated one from the Materials Cloud three-dimensional crystals database, as copied in the data set Massive Atomic Diversity"}, "values": {"r²SCAN_gap_without_the_coupling_eV": 4.69, "r²SCAN_gap_with_the_coupling_eV": 4.68, "valence_top_at": "zone-boundary point k = (0.5, 0, 0)", "conduction_bottom_at": "Γ", "valence_spin_splitting_meV": 0, "valence_spin_splitting_coefficient_α_eV_Å": 0, "conduction_spin_splitting_meV": 0, "conduction_spin_splitting_coefficient_α_eV_Å": 0}, "ground_state": {"method": "r²SCAN", "program": "dft", "energy_above_hull_meV_per_atom": 0, "magnetic_order": "none"}, "notes_on_the_results": {"notes": ["Without the coupling, neither edge is a threefold level that lies clear of the other bands, so no split-off energy is given."]}, "run_times": {"this_property": ["r²SCAN+SOC single point with band energies (32 atoms, 24 k-points, with a search for the band edges over many further k-points): 25 s on 16 vCPUs (AMD EPYC)."]}}